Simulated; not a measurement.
{"conductor": "Rh (fcc)", "boundary": "Σ9 (221)[1-10] symmetric tilt boundary", "disorientation_deg": 38.9, "guest": "Sn", "series": ["The resistance that guests add to the Σ9 (221)[1-10] symmetric tilt boundary of Rh (fcc)", "The resistance that Sn adds to conductors' grain boundaries"], "method": "Landauer transmission at zero bias between two semi-infinite perfect crystals, from plane-wave PAW DFT in our DFT code, in r²SCAN, PBEsol and LAK (the meta-GGA of Lebeda, Aschebrock and Kümmel), all on one structure. The junction's potential comes from a slab of 78 atoms, with about 15 Å or more of each crystal, k-points that span 38 Å or more, a Gaussian smearing of 0.1 eV and no search for lower electronic states. Each crystal's potential comes from a bulk run of its own. The plane waves fade out smoothly around 450 eV in r²SCAN, 360 eV in PBEsol and 570 eV in LAK. The conductance per area, G, is averaged over the electrons' energies at 300 K, with the atoms at rest, and is summed over 792 inequivalent k-points in r²SCAN, which the program refined. With G₁ and G₂ the perfect crystals' ballistic conductances, the specific resistance is 1/G − (1/G₁ + 1/G₂)/2, a formula that takes the arriving electrons' directions to be randomised. 1 fΩ m² is 10⁻¹⁵ Ω m². Those sizes and methods are of the cell with 4.62 guests per nm². The clean boundary has the same cutoffs, in its own repeat.", "structure_found_by": "The clean boundary is flat, ordered and at 0 K. 1,850 trials on interatomic potentials, ranked by the learned potential PET-MAD, proposed its forms. r²SCAN relaxed the best in a periodic bicrystal, whose boundaries are about 12 Å apart, and this is the lowest that ended soundly, or the simplest that ties with it. It was then set between two perfect crystals at r²SCAN's lattice, which were held at the offset of that bicrystal's grains, and r²SCAN relaxed the 19 Å between them again, in a slab with about 7 Å or more of each. At 1.15 guests per nm², a learned potential proposed the guest's sites, r²SCAN relaxed 6 of them, and the lowest sound one was taken. Each denser cell starts from that site in a smaller repeat, with no new search, so it needn't be the lowest form at its coverage, and whether it would form wasn't calculated. Every cell was relaxed as a bicrystal with guests at one of its two boundaries, whose grains could part and slide, and then between perfect crystals as the clean one was. The guests are an ordered array, and not a random one. The dilute guest had no moment over 0.1 μB, so no cell has spin.", "tests": "On 15 ordered grain boundaries in 11 conductors, 25 Å of each crystal in the slab changed the resistance by at most 0.5%. Relaxing a region about 10 Å thicker around each of those boundaries changed its resistance by at most 2%. As a second code, SIESTA with TBtrans repeated 200 of our smaller ordered boundaries in PBEsol, on the same structures and by the same formula. Of those, 95 had a guest, and 183 were drawn at random. It gave no result on 2 more. Our DFT code's whole resistance differed from SIESTA's by a median 1.3%, and by at most 20%. In seven null tests, in which the guest was the host's own atom in a shaken supercell, the resistance came within 1.5% of the clean boundary's, and our margin for a real change is twice that. Without the refined run, what the guests add in the main method moved by a median 0.2% of the clean boundary's resistance, and by at most 3%, in 51 cells of 19 cases. A null test at copper's coherent twin was then 3.6% off, so without that run the margin is 7% at a boundary that reflects under a tenth.", "lab_check": "We found no usable measurement of what a known amount of an impurity adds to a boundary's resistance. On elemental metals' clean boundaries this method missed its lab check, as in earlier studies, since real polycrystals resisted up to several times as much.", "the_dilute_site": {"about": "In r²SCAN, PBEsol and RPBE, on r²SCAN's structures, scaled to each method's lattice, at a fixed length and at 0 K. A negative energy favours the boundary over the guest's lowest site in the bulk. In 20 tests, twice the area moved such an energy by about 0.04 eV on average (3 to 6% of the mean size), and by 0.2 eV at most. The lab check above isn't of these energies.", "sort": "in place of Rh", "distance_from_the_boundary's_plane_A": 1.65, "segregation_energy_eV": {"r²SCAN": -0.25, "PBEsol": -0.29, "RPBE": -0.25}}, "by_coverage": [{"guests_per_nm2": 1.15, "guests'_spacing_along_their_rows_and_between_those_A": [9.7, 9.0], "doubts": ["Some of these results are doubtful; see the notes after them."], "results": {"r²SCAN": {"specific_resistance_fOhm_m2": 0.459, "conductance_per_fOhm_m2": 1.109, "perfect_crystal's_ballistic_conductance_per_fOhm_m2": 2.26, "percent_of_channels_reflected": 50.9, "program's_estimate_of_the_k_sum's_error_in_the_conductance_percent": 0.9}, "PBEsol": {"specific_resistance_fOhm_m2": 0.461, "conductance_per_fOhm_m2": 1.103, "perfect_crystal's_ballistic_conductance_per_fOhm_m2": 2.25, "percent_of_channels_reflected": 50.9, "program's_estimate_of_the_k_sum's_error_in_the_conductance_percent": 0.8}, "LAK": {"specific_resistance_fOhm_m2": 0.455, "conductance_per_fOhm_m2": 1.118, "perfect_crystal's_ballistic_conductance_per_fOhm_m2": 2.27, "percent_of_channels_reflected": 50.8, "program's_estimate_of_the_k_sum's_error_in_the_conductance_percent": 0.9}}, "clean_boundary's_specific_resistance_fOhm_m2": {"r²SCAN": 0.404, "PBEsol": 0.407, "LAK": 0.397}, "added_resistance_fOhm_m2": {"r²SCAN": 0.055, "PBEsol": 0.054, "LAK": 0.058}, "added_as_percent_of_the_clean": {"r²SCAN": 14, "PBEsol": 13, "LAK": 15}, "agreement": "All 3 methods with a value have it raise the resistance, by 13% to 15%.", "in_r²SCAN": {"guest's_neighbours_within_1.25_times_its_shortest_bonds_A": {"Rh": [2.67, 2.67, 2.69, 2.69, 2.74, 2.74, 2.79, 2.8, 2.8, 2.86, 2.86, 3.25]}, "widening_over_the_clean_boundary_A": 0.05, "grains'_slide_from_the_start_A": 0.04, "largest_change_in_a_distance_under_3.5_A_from_the_start_A": 0.04, "guest's_Bader_charge_e": 0.84}, "notes_on_the_results": {"doubts": ["In r²SCAN and PBEsol and LAK this cell or the clean one lacks the second, refined self-consistent run, so their difference is less sure."]}}, {"guests_per_nm2": 2.31, "guests'_spacing_along_their_rows_and_between_those_A": [5.4, 8.1], "doubts": ["Some of these results are doubtful; see the notes after them."], "results": {"r²SCAN": {"specific_resistance_fOhm_m2": 0.512, "conductance_per_fOhm_m2": 1.046, "perfect_crystal's_ballistic_conductance_per_fOhm_m2": 2.25, "percent_of_channels_reflected": 53.6, "program's_estimate_of_the_k_sum's_error_in_the_conductance_percent": 0.8}, "PBEsol": {"specific_resistance_fOhm_m2": 0.51, "conductance_per_fOhm_m2": 1.047, "perfect_crystal's_ballistic_conductance_per_fOhm_m2": 2.24, "percent_of_channels_reflected": 53.4, "program's_estimate_of_the_k_sum's_error_in_the_conductance_percent": 0.7}, "LAK": {"specific_resistance_fOhm_m2": 0.51, "conductance_per_fOhm_m2": 1.053, "perfect_crystal's_ballistic_conductance_per_fOhm_m2": 2.28, "percent_of_channels_reflected": 53.7, "program's_estimate_of_the_k_sum's_error_in_the_conductance_percent": 0.8}}, "clean_boundary's_specific_resistance_fOhm_m2": {"r²SCAN": 0.404, "PBEsol": 0.407, "LAK": 0.397}, "added_resistance_fOhm_m2": {"r²SCAN": 0.108, "PBEsol": 0.103, "LAK": 0.114}, "added_as_percent_of_the_clean": {"r²SCAN": 27, "PBEsol": 25, "LAK": 29}, "agreement": "All 3 methods with a value have it raise the resistance, by 25% to 29%.", "in_r²SCAN": {"guest's_neighbours_within_1.25_times_its_shortest_bonds_A": {"Rh": [2.69, 2.69, 2.69, 2.69, 2.7, 2.7, 2.81, 2.81, 2.81, 2.88, 2.88, 3.22]}, "widening_over_the_clean_boundary_A": 0.09, "grains'_slide_from_the_start_A": 0.09, "largest_change_in_a_distance_under_3.5_A_from_the_start_A": 0.13, "guest's_Bader_charge_e": 0.86}, "notes_on_the_results": {"doubts": ["In r²SCAN and PBEsol and LAK this cell or the clean one lacks the second, refined self-consistent run, so their difference is less sure."]}}, {"guests_per_nm2": 4.62, "guests'_spacing_along_their_rows_and_between_those_A": [2.7, 8.1], "doubts": ["Some of these results are doubtful; see the notes after them."], "results": {"r²SCAN": {"specific_resistance_fOhm_m2": 0.631, "conductance_per_fOhm_m2": 0.9317, "perfect_crystal's_ballistic_conductance_per_fOhm_m2": 2.26, "percent_of_channels_reflected": 58.8, "program's_estimate_of_the_k_sum's_error_in_the_conductance_percent": 0.8}, "PBEsol": {"specific_resistance_fOhm_m2": 0.623, "conductance_per_fOhm_m2": 0.9353, "perfect_crystal's_ballistic_conductance_per_fOhm_m2": 2.24, "percent_of_channels_reflected": 58.3, "program's_estimate_of_the_k_sum's_error_in_the_conductance_percent": 0.8}, "LAK": {"specific_resistance_fOhm_m2": 0.636, "conductance_per_fOhm_m2": 0.9299, "perfect_crystal's_ballistic_conductance_per_fOhm_m2": 2.28, "percent_of_channels_reflected": 59.1, "program's_estimate_of_the_k_sum's_error_in_the_conductance_percent": 0.9}}, "clean_boundary's_specific_resistance_fOhm_m2": {"r²SCAN": 0.404, "PBEsol": 0.407, "LAK": 0.397}, "added_resistance_fOhm_m2": {"r²SCAN": 0.227, "PBEsol": 0.216, "LAK": 0.239}, "added_as_percent_of_the_clean": {"r²SCAN": 56, "PBEsol": 53, "LAK": 60}, "agreement": "All 3 methods with a value have it raise the resistance, by 53% to 60%.", "in_r²SCAN": {"guest's_neighbours_within_1.25_times_its_shortest_bonds_A": {"Sn": [2.69, 2.69], "Rh": [2.69, 2.69, 2.69, 2.69, 2.78, 2.78, 2.84, 2.89, 2.89, 3.35]}, "widening_over_the_clean_boundary_A": 0.16, "grains'_slide_from_the_start_A": 0.01, "largest_change_in_a_distance_under_3.5_A_from_the_start_A": 0.12, "guest's_Bader_charge_e": 0.72}, "notes_on_the_results": {"doubts": ["In r²SCAN and PBEsol and LAK this cell or the clean one lacks the second, refined self-consistent run, so their difference is less sure."]}}], "the_boundary": {"about": "In r²SCAN, for the clean boundary in the periodic bicrystal. A bond joins atoms within 3.24 Å. An atom is disturbed if its neighbours lie, as a root mean square, over a tenth of the shortest bond from their places in either grain.", "lattice_constants_A": [3.801, 3.801, 3.801], "energy_J_m2": 1.179, "excess_volume_A3_per_A2": 0.27, "repeat's_area_A2": 21.7, "the_boundary's_plane_is": "a glide plane", "disturbed_atoms_per_nm2": 36.9, "net_bonds_missing_per_nm2": 27.7, "shortest_distances_A": {"bicrystal": {"Rh–Rh": 2.49}, "bulk": {"Rh–Rh": 2.69}}}, "structure_at_4.62_guests_per_nm2": {"guest's_place_among_the_atoms_between_counted_from_0": 12, "repeat_in_the_plane_A": [[2.6874, 0.0, 0.0], [0.0, 8.0623, 0.0]], "lower_crystal": {"fills_the_heights_below_A": 2.654, "vectors_A": [[-2.6874, 0.0, 0.0], [0.0, -8.0623, 0.0], [1.3437, 2.2395, 0.6334]], "atoms_A": [["Rh", 2.015, 6.043, 6.138]]}, "atoms_between_A": [["Rh", 0.671, 2.899, 2.977], ["Rh", 2.015, 5.146, 3.606], ["Rh", 0.671, 7.382, 4.233], ["Rh", 2.015, 1.554, 4.877], ["Rh", 0.671, 3.801, 5.487], ["Rh", 2.015, 6.055, 6.143], ["Rh", 0.671, 0.218, 6.761], ["Rh", 2.015, 2.443, 7.404], ["Rh", 0.671, 4.7, 7.992], ["Rh", 2.015, 6.947, 8.726], ["Rh", 0.671, 1.094, 9.321], ["Rh", 2.015, 3.341, 9.91], ["Sn", 0.671, 5.533, 10.711], ["Rh", 2.015, 8.015, 11.331], ["Rh", 0.671, 2.119, 11.836], ["Rh", 2.015, 6.037, 12.984], ["Rh", 0.672, 3.85, 13.612], ["Rh", 2.015, 1.511, 14.074], ["Rh", 0.672, 7.417, 14.817], ["Rh", 2.015, 5.16, 15.471], ["Rh", 0.672, 2.901, 16.073], ["Rh", 2.015, 0.686, 16.696], ["Rh", 0.671, 6.516, 17.348], ["Rh", 2.015, 4.255, 17.974], ["Rh", 0.671, 2.025, 18.599], ["Rh", 2.015, 7.856, 19.248], ["Rh", 0.671, 5.606, 19.86], ["Rh", 2.015, 3.368, 20.508], ["Rh", 0.671, 1.131, 21.139], ["Rh", 2.015, 6.948, 21.771]], "upper_crystal": {"fills_the_heights_above_A": 22.089, "vectors_A": [[2.6874, 0.0, 0.0], [0.0, 8.0623, 0.0], [-1.3437, -2.2395, 0.6334]], "atoms_A": [["Rh", 0.671, 2.027, 18.605]]}}, "run_times": ["r²SCAN relaxation between two leads, in our DFT code (52 atoms): 14 s on one H200.", "r²SCAN relaxation of a bicrystal and its third vector, in our DFT code, 4 runs (76 to 152 atoms): 35 to 278 s each on 32 vCPUs (AMD EPYC, Intel Xeon).", "r²SCAN relaxation between two leads, in our DFT code, 3 runs (52 to 208 atoms): 72 to 338 s each on 32 vCPUs (AMD EPYC).", "r²SCAN transmission in our DFT code, 2 runs (78 to 312 atoms): 41 to 352 s each on one H100.", "PBEsol transmission in our DFT code (312 atoms): 346 s on one H100.", "LAK transmission in our DFT code (312 atoms): 393 s on one H100.", "PBEsol transmission in our DFT code, 3 runs (78 to 156 atoms): 450 to 1,404 s each on 32 vCPUs (AMD EPYC, Intel Xeon).", "LAK transmission in our DFT code, 3 runs (78 to 156 atoms): 751 to 4,242 s each on 32 vCPUs (Intel Xeon).", "r²SCAN transmission in our DFT code, 2 runs (78 to 156 atoms): 590 to 1,599 s each on 32 vCPUs (AMD EPYC).", "r²SCAN relaxation of a bicrystal and its third vector, in our DFT code, 2 runs (38 atoms): 23 to 92 s each on 16 vCPUs (AMD EPYC)."]}